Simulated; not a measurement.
{"what": "The least recoil energy that knocks O off a surface, as in sputtering and in the ion step of plasma atomic layer etching", "surface": "a rearranged form of amorphous HfO₂ with F", "kick": "It's given to the O atom, along the outward normal.", "series": "Other records change the material, its ending, the modifier, its coverage, the kicked atoms or the angle.", "method": "Born–Oppenheimer molecular dynamics in plane-wave PAW DFT, with r²SCAN in VASP, a cutoff of 400 eV and no dipole correction. It has Γ alone, Gaussian smearing of 0.08 eV, whose free energy it follows, and the PAW files F, H, Hf_pv and O.", "search": "The kicked atoms are given one common velocity, and the rest start still, at 0 K. Velocity Verlet moves them on VASP's forces, with no thermostat and a time step that keeps each move under about 0.1 Å. As bonds stretch, the electrons are solved again from spin-polarised starts, and a lower state is taken. A trial near the threshold then goes back to about where that state became the lower. The energy that it still gains is added to the outward motion of the kicked atoms and their ligands. A trial ends once the leading atom has turned back, or has come clear, with whatever it carries, by 2.5 Å more than the covalent radii's sum and at least 4 Å, or by 0.8 Å less once it's over the whole slab and pulled by under 0.2 eV/Å. One that does neither in 1.6 ps or 700 steps, or that nears the slab's next image, counts as not leaving. One that is clear counts as leaving if it has energy to spare. That is its kinetic energy along the normal, less the binding that remains and the numerical drift of the total energy, of which a hot molecule, or one with atoms that weren't kicked, is charged only its rise's share. The binding comes from the slab and the fragment calculated apart, each neutral and as it stands. Kicks are tried until one that takes it off and one that doesn't lie within 6%. That assumes that a stronger kick never does less, which can fail where the atom runs into others or can take them with it. Where that seemed likely, a weaker kick was tried too.", "limits": "This is one site and one direction, and counts only the first flight. What leaves is taken to be neutral, and the electrons stay in their lowest state that was found. Their total spin is free to change, which a real flight may be too quick for, and would then cost more. There are no vibrations, which would spread the threshold, and no spin–orbit coupling, which would lower it for a heavy open-shell atom. It isn't the ion energy at which sputtering begins, since an ion passes on only part of its energy, and that has to be turned outwards.", "check_against_measurements": "Three thresholds in r²SCAN were checked against electron-beam damage. A threshold's largest part is the energy to free an atom, which was checked by 24 elements' cohesive energies, without zero-point or spin–orbit terms. In r²SCAN those are a mean of 0.36 eV (6%) off, and the differences between elements 0.51 eV (25%), of which 94% have the right sign. The three thresholds meet the marks that were set beforehand, and those differences miss theirs, of 20%. Neither check has a surface of this sort, so it's unchecked.", "slab": "Hf₂₈F₈H₆O₅₅, over 119 Å². The slab was cut from a glass that the learned potential PET-MAD-S 1.6 quenched from the melt, and that r²SCAN+rVV10 relaxed to zero stress. Its lower part is held, and carries three split water molecules. That potential placed the water, and annealed the slab, and r²SCAN+rVV10 then chose among several forms. The top's F atoms took the places of the hydroxyls from four split water molecules. This is one patch of 1.2 nm² of one glass, whose sites differ from each other and from other patches'. All that, and any count in its name, describes the surface as it was first made. A further search with nothing added, on learned potentials and then in DFT, found a rearranged form, which is the start here. Its energy against the first, in eV a cell, is -0.29 in r²SCAN+rVV10, -0.28 in RPBE and -0.23 in rev-vdW-DF2. Back bonds broken: 5 Hf–F and 4 Hf–O. New ones: 3 Hf–O and 4 Hf–F. A real surface needn't have this form. Its lattice is r²SCAN+rVV10's, from our DFT code. Its free atoms were relaxed in r²SCAN in VASP, to a largest force of 0.04 eV/Å.", "threshold_in_r²SCAN": {"eV": 12.6, "between_eV": [12.63, 13.32], "found": "where the spare energy vanishes, by interpolation", "the_O_leaves_just_above_it_as": "O", "ratio_to_the_frozen_removal_energy": 1.25}, "the_kicked_atoms": {"about": "In r²SCAN, before the kick. Bonds are judged by distance, up to 1.25 times the covalent radii's sum, but none is counted between a compound's cations, and only one for an H on a non-metal. Bader's charges scatter by about 0.1 e between like atoms.", "kicked_mass_Da": 16.0, "depth_of_the_O_under_the_highest_atom_Å": 2.49, "bonds_to_the_rest_Å": {"O–Hf": [1.93, 1.95]}, "Bader_charges_e": {"the_kicked_O": -1.23, "mean_of_the_atoms_that_hold_it": {"Hf": 2.65}}, "the_slab's_gap_on_these_k_points_eV": 4.32}, "frozen_removal_energy": {"about": "The energy to take the kicked atoms far away with every atom frozen, theirs and the slab's, as single points on the r²SCAN structure. The slab and the free atoms are each neutral, and each the lowest that a few starting spins led to. The other methods start from r²SCAN's electronic states, and only rVV10 has long-range dispersion. Nothing relaxes, so it's more than a desorption energy.", "eV": {"r²SCAN": 10.15, "r²SCAN+rVV10": 10.2, "PBEsol": 10.48, "RPBE": 9.55, "HSE06": 9.84}, "the_methods": "agree that it costs energy", "spread_eV": 0.93, "spread_%_of_r²SCAN's": 9.2, "moments_in_r²SCAN_μB": {"free O": 2, "the slab that is left": 0.0}}, "trials_in_r²SCAN": [{"kick_eV": 12.63, "outcome": "O comes clear, but would fall back", "after_fs": 112, "steps_calculated": 68, "highest_rise_Å": 5.14, "kinetic_energy_along_the_normal_eV": 0.33, "spare_eV": -0.03, "drift_of_the_total_energy_%_of_the_kick": 0.6}, {"kick_eV": 13.32, "outcome": "O leaves", "after_fs": 64, "steps_calculated": 57, "highest_rise_Å": 4.44, "kinetic_energy_along_the_normal_eV": 1.75, "binding_that_remains_eV": 0.24, "spare_eV": 1.4, "gained_by_changes_of_spin_state_eV": 0.05, "drift_of_the_total_energy_%_of_the_kick": 0.8}, {"kick_eV": 14.51, "outcome": "O leaves", "after_fs": 55, "steps_calculated": 50, "highest_rise_Å": 4.45, "kinetic_energy_along_the_normal_eV": 3.04, "binding_that_remains_eV": 0.19, "spare_eV": 2.72, "gained_by_changes_of_spin_state_eV": 0.56, "drift_of_the_total_energy_%_of_the_kick": 0.9}], "the_slowest_flight_that_left": {"about": "In r²SCAN, after the kick of 13.32 eV. The rise, the kinetic energy and the pull are along the normal, for the centre of mass of the kicked atoms with any ligands that hung on them, less any that have broken away. Their moment is that within the PAW spheres, which hold only part of it.", "columns": ["fs", "rise_Å", "kinetic_energy_eV", "the_cell's_potential_energy_eV", "pull_back_eV_per_Å", "moment_μB"], "rows": [[4.33, 0.54, 11.83, 1.49, 4.31, 0.0], [9.06, 1.07, 9.24, 3.97, 5.41, 0.0], [13.57, 1.51, 6.73, 6.36, 5.16, 0.49], [20.06, 2.04, 4.57, 8.33, 3.29, 0.74], [27.84, 2.57, 3.28, 9.36, 2.01, 1.08], [35.35, 3.01, 2.58, 9.82, 1.19, 1.23], [45.45, 3.55, 2.11, 10.27, 0.65, 1.32], [56.44, 4.08, 1.85, 10.81, 0.37, 1.36]], "hardest_pull_eV_per_Å": 6.16, "at_a_rise_of_Å": 1.42, "as_O_comes_clear": {"angle_from_the_normal_deg": 4, "kinetic_energy_of_its_sideways_motion_eV": 0.01, "kinetic_energy_of_the_slab_eV": 0.58, "largest_move_of_an_atom_of_the_slab_Å": 1.03}}, "least_energy_of_a_particle_that_could_give_the_kick": {"about": "By the kinematics of one elastic head-on collision, from the r²SCAN threshold. They hold only for one direct hit from behind the atom, as by an electron that has crossed a thin foil, and aren't thresholds for a plasma's ions.", "an_ion_eV": {"He": 19.7, "Ne": 12.8, "Ar": 15.5, "Kr": 23.5, "Xe": 32.6}, "an_electron_keV": 85.1}, "tests_of_the_method": {"The frozen removal energy in r²SCAN on a shifted 2×2 mesh": {"eV": 10.16, "difference_eV": 0.01, "difference_%": 0.1}}, "structure": {"about": "In Å, with atoms counted from 0.", "cell": [[11.045, 0.0, 0.0], [-0.301, 10.819, 0.0], [0.0, 0.0, 27.0]], "symbols": ["O", "O", "O", "Hf", "Hf", "O", "O", "O", "Hf", "O", "Hf", "Hf", "O", "O", "O", "O", "O", "Hf", "O", "Hf", "Hf", "O", "O", "O", "O", "O", "O", "Hf", "O", "O", "Hf", "O", "Hf", "Hf", "O", "Hf", "O", "O", "O", "Hf", "O", "H", "H", "O", "H", "H", "O", "H", "H", "O", "Hf", "O", "O", "O", "O", "O", "Hf", "Hf", "O", "O", "Hf", "O", "O", "Hf", "O", "O", "O", "O", "Hf", "O", "Hf", "O", "Hf", "O", "O", "O", "O", "Hf", "Hf", "Hf", "Hf", "O", "O", "O", "Hf", "O", "O", "Hf", "O", "F", "F", "F", "F", "F", "F", "F", "F"], "positions": [[4.261, 1.958, 4.916], [9.528, 8.735, 4.066], [10.165, 4.413, 4.75], [1.026, 4.792, 4.981], [-0.088, 9.996, 4.558], [4.146, 7.474, 2.655], [6.901, 8.256, 4.61], [1.971, 3.436, 3.627], [3.057, 7.979, 4.209], [5.046, 4.194, 6.951], [2.333, 1.742, 4.914], [5.618, 2.347, 6.356], [9.872, 0.572, 5.287], [7.57, 2.533, 5.751], [1.544, 9.102, 3.87], [0.983, 5.385, 6.872], [2.018, 6.307, 4.3], [8.725, 8.243, 5.782], [9.403, 6.454, 6.39], [8.717, 4.309, 6.109], [5.617, 9.168, 6.042], [10.53, 9.066, 6.431], [4.279, 2.08, 8.061], [5.564, 0.263, 6.567], [1.72, 0.124, 5.932], [3.958, 7.954, 6.117], [6.887, 7.56, 6.973], [8.797, 1.012, 6.78], [7.66, 9.826, 6.836], [9.74, 2.813, 7.216], [-0.152, 6.857, 7.828], [7.726, 4.499, 7.956], [0.732, 10.249, 7.7], [0.517, 3.438, 7.92], [1.548, 3.061, 6.13], [6.206, 5.764, 7.69], [1.466, 8.172, 7.661], [6.846, 1.814, 8.203], [5.192, 9.052, 8.168], [3.387, 7.977, 8.179], [6.962, 5.309, 5.578], [6.879, 6.044, 4.958], [6.892, 8.544, 3.691], [1.034, 0.885, 3.479], [0.503, 1.544, 3.021], [2.618, 3.776, 3.006], [4.565, 9.685, 4.312], [4.377, 10.627, 4.22], [3.936, 6.808, 2.0], [4.203, 6.122, 8.364], [4.117, 3.97, 8.887], [9.34, 8.107, 8.722], [10.046, 0.166, 8.223], [10.321, 5.041, 8.634], [5.953, 4.482, 9.737], [2.828, 10.212, 8.556], [5.167, 0.314, 8.62], [7.329, 8.74, 8.744], [1.03, 1.487, 8.36], [3.914, 2.91, 10.747], [7.561, 3.059, 9.532], [0.014, 3.142, 10.22], [0.304, 6.939, 9.972], [4.168, 5.135, 13.059], [6.681, 6.936, 9.401], [0.474, 9.853, 9.813], [4.488, 0.225, 10.586], [6.652, 10.527, 9.459], [10.85, 1.036, 10.013], [8.386, 4.327, 10.929], [10.236, 5.162, 10.618], [8.921, 1.67, 10.139], [2.337, 10.256, 10.636], [2.143, 4.015, 9.125], [6.62, 1.96, 10.96], [7.881, 8.942, 10.768], [2.853, 8.084, 10.148], [9.881, 8.529, 10.697], [7.097, 5.898, 11.015], [7.922, 0.174, 11.118], [4.931, 1.677, 11.947], [1.68, 1.256, 11.065], [9.631, 10.535, 11.385], [0.765, 5.079, 11.804], [1.922, 3.43, 11.099], [8.991, 6.693, 11.238], [3.169, 5.389, 11.235], [1.869, 6.945, 11.468], [5.827, 5.974, 12.466], [2.175, 9.085, 12.245], [5.255, 3.341, 13.138], [3.746, 0.671, 13.103], [6.595, 0.204, 12.667], [0.066, 7.921, 12.258], [2.703, 3.533, 13.038], [2.841, 6.756, 13.292], [4.176, 5.231, 14.954]], "held_atoms": [0, 1, 2, 3, 4, 5, 6, 7, 8, 9, 10, 11, 12, 13, 14, 15, 16, 17, 18, 19, 20, 21, 22, 23, 24, 25, 26, 27, 28, 29, 30, 31, 32, 33, 34, 35, 36, 37, 38, 39, 40, 41, 42, 43, 44, 45, 46, 47, 48], "kicked_atoms": [88], "direction_of_the_kick": [0, 0, 1], "moves_of_over_0.2_Å_by_the_end_of_the_trial_at_13.32_eV": {"Hf 63": [0.07, 0.05, 0.2], "O 86": [0.21, 0.01, 0.24], "O 88": [0.26, -0.11, 4.44], "F 96": [-0.91, -0.47, -0.12]}}, "run_times": ["r²SCAN relaxation in VASP (97 atoms): 1,120 s on 16 vCPUs (Intel Xeon).", "single point in VASP (r²SCAN), 7 runs (96 to 97 atoms): 115 to 1,253 s each on 16 vCPUs (AMD EPYC, Intel Xeon).", "single points of a free atom or molecule in VASP, in several spin states (r²SCAN) (1 atoms): 37 s on 16 vCPUs (AMD EPYC).", "a leg of a r²SCAN trajectory in VASP, 12 runs (97 atoms): 2,556 to 6,419 s each on 16 vCPUs (AMD EPYC, Intel Xeon).", "single points in VASP (r²SCAN, r²SCAN+rVV10, PBEsol, RPBE), 2 runs (96 to 97 atoms): 305 to 378 s each on 16 vCPUs (AMD EPYC, Intel Xeon).", "single points of a free atom or molecule in VASP, in several spin states (r²SCAN, r²SCAN+rVV10, PBEsol, RPBE) (1 atoms): 45 s on 16 vCPUs (AMD EPYC).", "r²SCAN single point in VASP, with Bader's charges by critic2 (97 atoms): 179 s on 16 vCPUs (AMD EPYC).", "single points in VASP (r²SCAN, HSE06), 2 runs (96 to 97 atoms): 987 to 998 s each on 16 vCPUs (Intel Xeon).", "single points of a free atom or molecule in VASP, in several spin states (r²SCAN, HSE06) (1 atoms): 55 s on 16 vCPUs (AMD EPYC)."]}